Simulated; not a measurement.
{"material": "β-Al₁.₂₅In₀.₂₅Ga₀.₅O₃/β-Al₀.₅Ga₁.₅O₃ on β-Ga₂O₃(010)", "family": "junctions of β-Ga₂O₃'s alloys", "design": {"substrate": "beta-Ga2O3", "face": "010", "first": "beta-Al1.25In0.25Ga0.5O3", "second": "beta-Al0.5Ga1.5O3"}, "junction": "β-Al₁.₂₅In₀.₂₅Ga₀.₅O₃/β-Al₀.₅Ga₁.₅O₃ on β-Ga₂O₃(010)", "structure": "β-gallia", "substrate": "β-Ga₂O₃", "face": "(010)", "method": {"program": "dft", "version": "0.2.0 for most permittivities and relaxations of superlattices", "settings": "PAW at 520 eV. Each layer is relaxed in r²SCAN as a strained bulk crystal. Its band edges are those of a dielectric-dependent hybrid, which is PBE0 with its share of exact exchange set once to the inverse of the layer's electronic permittivity in r²SCAN. r²SCAN adds the shifts from a finer k-mesh and from spin–orbit coupling. The potentials at the atoms of an r²SCAN superlattice line up the two layers, whose middles are held while the interfaces relax, and the barriers are the mean of its two interfaces'."}, "check_against_measurements": {"summary": "The barrier for electrons was compared with 10 measured junctions of β-(Al,Ga)₂O₃ on β-Ga₂O₃ (Bhuiyan et al., 2020, 2021 and 2023; Wakabayashi et al., 2018), each a valence offset from photoemission plus measured gaps, with up to 52% Al, which was rounded to eighths. Its mean error was 0.07 eV in a value and 0.12 eV in a change between two junctions, but nine of the ten come from one laboratory and are uncertain by 0.15 to 0.2 eV, and four are on (100), which isn't offered here since its calculated value depends by up to 0.2 eV on where the alloy's cell is cut. The barrier for holes, on which the type of alignment rests, failed its check, and the face's effect, alloys with In or more Al, other substrates and the gaps are unchecked.", "properties": {"barrier for electrons": {"bar": "met", "least_change_taken_as_resolved": "0.2 eV"}}, "failed": {"barrier for holes": "an error in a change of 0.133 eV, against a bar of 0.06 and 0.125 for predicting no change"}}, "warnings": "An alloy is one small ordered cell, the interfaces are undoped, and the atoms don't vibrate. Whether a layer could be grown, or would relax its strain, separate or take another structure, is untested.", "definitions": "The barrier for electrons is the second layer's conduction edge less the first's, and that for holes is the first's valence edge less the second's. Of the four methods, the last is the result, and the only one that the check against measurements speaks of. The substrate only sets the lattice in the plane. Strain is positive under tension, against a lattice that in an alloy is interpolated linearly between calculated ones.", "barriers_from_the_first_layer_into_the_second_eV": {"r²SCAN": {"electrons": -0.26, "holes": -0.019}, "HSE06": {"electrons": -0.202, "holes": -0.043}, "dielectric-dependent hybrid": {"electrons": -0.278, "holes": -0.201}, "that hybrid with spin–orbit coupling": {"electrons": -0.278, "holes": -0.2}}, "calculated_alignment": "straddling (type I)", "layers": [{"material": "β-Al₁.₂₅In₀.₂₅Ga₀.₅O₃", "is_an_ordered_model_of_an_alloy": true, "strains_along_the_cell_vectors_in_the_plane_percent": [1.15, 0.8], "principal_strains_in_the_plane_percent": [0.55, 1.26], "strain_along_the_growth_percent": -0.57, "mean_bonds_A": {"In–O": 2.133, "Al–O": 1.956, "Al–O in tetrahedra": 1.788, "Ga–O in tetrahedra": 1.842}, "electronic_permittivity_r2scan": 3.31, "share_of_exact_exchange": 0.302, "orbitals_of_the_edges_r2scan": {"valence": {"O 2p": 0.978, "Al 3p": 0.013}, "conduction": {"O 2s": 0.274, "O 2p": 0.115, "In 5s": 0.183, "In 5p": 0.007, "Al 3s": 0.153, "Al 3p": 0.016, "Ga 4s": 0.248}}, "gap_eV": {"r²SCAN": 3.557, "HSE06": 4.651, "dielectric-dependent hybrid": 5.918, "that hybrid with spin–orbit coupling": 5.919}, "structure_before_relaxing_A": {"symbols": ["O", "O", "O", "O", "O", "O", "O", "O", "O", "O", "O", "O", "In", "Al", "Al", "Al", "Al", "Al", "Ga", "Ga"], "cell": [[5.809, 0.0, 0.0], [-2.925066, 11.899769, 0.0], [0.0, 0.0, 2.988865]], "positions": [[0.156354, 1.963462, 0.0], [2.764431, 2.05866, 0.0], [0.04208, 5.902285, 0.0], [2.841854, 5.997484, 0.0], [0.119503, 9.841109, 0.0], [2.72758, 9.936307, 0.0], [4.304387, 0.047599, 1.494432], [1.582036, 3.891225, 1.494432], [4.190113, 3.986423, 1.494432], [-1.306179, 7.913346, 1.494432], [1.301898, 8.008545, 1.494432], [-1.420453, 11.85217, 1.494432], [2.990452, 4.045922, 0.0], [-0.106518, 7.853848, 0.0], [1.356015, 1.903963, 1.494432], [1.527919, 9.995806, 1.494432], [4.354899, 1.070979, 0.0], [-1.470965, 10.82879, 0.0], [-0.008432, 4.878905, 1.494432], [2.892366, 7.020864, 1.494432]]}, "structure_after_relaxing_A": {"symbols": ["O", "O", "O", "O", "O", "O", "O", "O", "O", "O", "O", "O", "In", "Al", "Al", "Al", "Al", "Al", "Ga", "Ga"], "cell": [[5.809, 0.0, 0.0], [-2.925066, 11.899769, 0.0], [0.0, 0.0, 2.987773]], "positions": [[0.133352, 1.700759, 0.0], [2.716427, 1.838043, 0.0], [0.10988, 6.065597, -0.0], [2.877985, 6.17653, -0.0], [0.094466, 9.885419, 0.0], [2.68972, 10.014821, 0.0], [4.275379, 0.016334, 1.493887], [1.431247, 3.733743, 1.493887], [4.381359, 3.947038, 1.493887], [-1.205162, 7.995172, 1.493887], [1.296515, 8.153105, 1.493887], [-1.458646, 11.726856, 1.493887], [2.957136, 4.036182, 0.0], [-0.040671, 7.960462, -0.0], [1.29331, 1.702451, 1.493887], [1.490793, 10.069649, 1.493887], [4.317387, 0.966297, 0.0], [-1.501552, 10.782545, 0.0], [0.045787, 4.989192, 1.493887], [2.934628, 7.237497, 1.493887]]}}, {"material": "β-Al₀.₅Ga₁.₅O₃", "is_an_ordered_model_of_an_alloy": true, "strains_along_the_cell_vectors_in_the_plane_percent": [0.83, 0.92], "principal_strains_in_the_plane_percent": [0.82, 0.96], "strain_along_the_growth_percent": -0.83, "mean_bonds_A": {"Al–O": 1.945, "Ga–O": 1.995, "Ga–O in tetrahedra": 1.848}, "electronic_permittivity_r2scan": 3.57, "share_of_exact_exchange": 0.28, "orbitals_of_the_edges_r2scan": {"valence": {"O 2p": 0.983, "Ga 4p": 0.006, "Ga 3d": 0.006}, "conduction": {"O 2s": 0.303, "O 2p": 0.046, "Al 3s": 0.075, "Ga 4s": 0.559, "Ga 4p": 0.016}}, "gap_eV": {"r²SCAN": 3.278, "HSE06": 4.406, "dielectric-dependent hybrid": 5.439, "that hybrid with spin–orbit coupling": 5.44}, "structure_before_relaxing_A": {"symbols": ["O", "O", "O", "O", "O", "O", "O", "O", "O", "O", "O", "O", "Al", "Al", "Ga", "Ga", "Ga", "Ga", "Ga", "Ga"], "cell": [[5.809, 0.0, 0.0], [-2.925066, 11.899769, 0.0], [0.0, 0.0, 2.991042]], "positions": [[0.156354, 1.963462, 0.0], [2.764431, 2.05866, 0.0], [0.04208, 5.902285, 0.0], [2.841854, 5.997484, 0.0], [0.119503, 9.841109, 0.0], [2.72758, 9.936307, 0.0], [4.304387, 0.047599, 1.495521], [1.582036, 3.891225, 1.495521], [4.190113, 3.986423, 1.495521], [-1.306179, 7.913346, 1.495521], [1.301898, 8.008545, 1.495521], [-1.420453, 11.85217, 1.495521], [2.990452, 4.045922, 0.0], [-0.106518, 7.853848, 0.0], [1.356015, 1.903963, 1.495521], [1.527919, 9.995806, 1.495521], [4.354899, 1.070979, 0.0], [-1.470965, 10.82879, 0.0], [-0.008432, 4.878905, 1.495521], [2.892366, 7.020864, 1.495521]]}, "structure_after_relaxing_A": {"symbols": ["O", "O", "O", "O", "O", "O", "O", "O", "O", "O", "O", "O", "Al", "Al", "Ga", "Ga", "Ga", "Ga", "Ga", "Ga"], "cell": [[5.809, 0.0, 0.0], [-2.925066, 11.899769, 0.0], [0.0, 0.0, 2.982012]], "positions": [[0.155898, 1.981749, 0.0], [2.794061, 2.137197, 0.0], [0.035914, 5.950538, 0.0], [2.84802, 5.949231, 0.0], [0.089873, 9.762572, 0.0], [2.728036, 9.91802, 0.0], [4.297626, 0.031885, 1.491006], [1.61184, 3.928555, 1.491006], [4.146273, 4.044425, 1.491006], [-1.262339, 7.855344, 1.491006], [1.272094, 7.971214, 1.491006], [-1.413692, 11.867884, 1.491006], [2.977465, 4.0897, 0.0], [-0.093531, 7.810069, 0.0], [1.386395, 1.920402, 1.491006], [1.497539, 9.979367, 1.491006], [4.353545, 1.100213, 0.0], [-1.469611, 10.799557, 0.0], [-0.017654, 4.879998, 1.491006], [2.901588, 7.019771, 1.491006]]}}], "superlattice": {"thicknesses_A": {"β-Al₀.₅Ga₁.₅O₃": 10.4, "β-Al₁.₂₅In₀.₂₅Ga₀.₅O₃": 10.5}, "atoms_held": [2, 5, 9, 12, 16, 19, 22, 25, 29, 32, 36, 39, 44, 47, 50, 53, 58, 61, 64, 67, 71, 74, 78, 81, 85, 88, 93, 96, 100, 103, 107, 110, 113, 116, 121, 124, 127, 130, 135, 138], "structure_before_relaxing_A": {"symbols": ["O", "O", "O", "O", "O", "O", "O", "O", "O", "O", "O", "O", "O", "O", "O", "O", "O", "O", "O", "O", "O", "O", "O", "O", "O", "O", "O", "O", "O", "O", "O", "O", "O", "O", "O", "O", "O", "O", "O", "O", "O", "O", "Al", "Al", "Al", "Al", "Al", "Al", "Al", "Ga", "Ga", "Ga", "Ga", "Ga", "Ga", "Ga", "Ga", "Ga", "Ga", "Ga", "Ga", "Ga", "Ga", "Ga", "Ga", "Ga", "Ga", "Ga", "Ga", "Ga", "O", "O", "O", "O", "O", "O", "O", "O", "O", "O", "O", "O", "O", "O", "O", "O", "O", "O", "O", "O", "O", "O", "O", "O", "O", "O", "O", "O", "O", "O", "O", "O", "O", "O", "O", "O", "O", "O", "O", "O", "O", "O", "In", "In", "In", "Al", "Al", "Al", "Al", "Al", "Al", "Al", "Al", "Al", "Al", "Al", "Al", "Al", "Al", "Al", "Al", "Al", "Al", "Ga", "Ga", "Ga", "Ga", "Ga", "Ga", "Ga"], "cell": [[5.809, 0.0, 0.0], [-2.925066, 11.899769, 0.0], [0.0, 0.0, 20.894248]], "positions": [[0.155898, 1.981749, 0.0], [0.155898, 1.981749, 2.982012], [0.155898, 1.981749, 5.964024], [0.155898, 1.981749, 8.946036], [2.794061, 2.137197, 2.982012], [2.794061, 2.137197, 5.964024], [2.794061, 2.137197, 8.946036], [0.035914, 5.950538, 0.0], [0.035914, 5.950538, 2.982012], [0.035914, 5.950538, 5.964024], [0.035914, 5.950538, 8.946036], [2.84802, 5.949231, 2.982012], [2.84802, 5.949231, 5.964024], [2.84802, 5.949231, 8.946036], [0.089873, 9.762572, 0.0], [0.089873, 9.762572, 2.982012], [0.089873, 9.762572, 5.964024], [0.089873, 9.762572, 8.946036], [2.728036, 9.91802, 2.982012], [2.728036, 9.91802, 5.964024], [2.728036, 9.91802, 8.946036], [4.297626, 0.031885, 1.491006], [4.297626, 0.031885, 4.473018], [4.297626, 0.031885, 7.45503], [1.61184, 3.928555, 1.491006], [1.61184, 3.928555, 4.473018], [1.61184, 3.928555, 7.45503], [1.61184, 3.928555, 10.437042], [4.146273, 4.044425, 1.491006], [4.146273, 4.044425, 4.473018], [4.146273, 4.044425, 7.45503], [-1.262339, 7.855344, 1.491006], [-1.262339, 7.855344, 4.473018], [-1.262339, 7.855344, 7.45503], [-1.262339, 7.855344, 10.437042], [1.272094, 7.971214, 1.491006], [1.272094, 7.971214, 4.473018], [1.272094, 7.971214, 7.45503], [-1.413692, 11.867884, 1.491006], [-1.413692, 11.867884, 4.473018], [-1.413692, 11.867884, 7.45503], [-1.413692, 11.867884, 10.437042], [2.977465, 4.0897, 0.0], [2.977465, 4.0897, 2.982012], [2.977465, 4.0897, 5.964024], [2.977465, 4.0897, 8.946036], [-0.093531, 7.810069, 2.982012], [-0.093531, 7.810069, 5.964024], [-0.093531, 7.810069, 8.946036], [1.386395, 1.920402, 1.491006], [1.386395, 1.920402, 4.473018], [1.386395, 1.920402, 7.45503], [1.497539, 9.979367, 1.491006], [1.497539, 9.979367, 4.473018], [1.497539, 9.979367, 7.45503], [1.497539, 9.979367, 10.437042], [4.353545, 1.100213, 0.0], [4.353545, 1.100213, 2.982012], [4.353545, 1.100213, 5.964024], [4.353545, 1.100213, 8.946036], [-1.469611, 10.799557, 2.982012], [-1.469611, 10.799557, 5.964024], [-1.469611, 10.799557, 8.946036], [-0.017654, 4.879998, 1.491006], [-0.017654, 4.879998, 4.473018], [-0.017654, 4.879998, 7.45503], [2.901588, 7.019771, 1.491006], [2.901588, 7.019771, 4.473018], [2.901588, 7.019771, 7.45503], [2.901588, 7.019771, 10.437042], [0.133352, 1.700759, 11.930928], [0.133352, 1.700759, 14.918701], [0.133352, 1.700759, 17.906474], [2.716427, 1.838043, 11.930928], [2.716427, 1.838043, 14.918701], [2.716427, 1.838043, 17.906474], [2.716427, 1.838043, -0.0], [0.10988, 6.065597, 11.930928], [0.10988, 6.065597, 14.918701], [0.10988, 6.065597, 17.906474], [2.877985, 6.17653, 11.930928], [2.877985, 6.17653, 14.918701], [2.877985, 6.17653, 17.906474], [2.877985, 6.17653, -0.0], [0.094466, 9.885419, 11.930928], [0.094466, 9.885419, 14.918701], [0.094466, 9.885419, 17.906474], [2.68972, 10.014821, 11.930928], [2.68972, 10.014821, 14.918701], [2.68972, 10.014821, 17.906474], [2.68972, 10.014821, -0.0], [4.275379, 0.016334, 10.437042], [4.275379, 0.016334, 13.424815], [4.275379, 0.016334, 16.412588], [4.275379, 0.016334, 19.400361], [1.431247, 3.733743, 13.424815], [1.431247, 3.733743, 16.412588], [1.431247, 3.733743, 19.400361], [4.381359, 3.947038, 10.437042], [4.381359, 3.947038, 13.424815], [4.381359, 3.947038, 16.412588], [4.381359, 3.947038, 19.400361], [-1.205162, 7.995172, 13.424815], [-1.205162, 7.995172, 16.412588], [-1.205162, 7.995172, 19.400361], [1.296515, 8.153105, 10.437042], [1.296515, 8.153105, 13.424815], [1.296515, 8.153105, 16.412588], [1.296515, 8.153105, 19.400361], [-1.458646, 11.726856, 13.424815], [-1.458646, 11.726856, 16.412588], [-1.458646, 11.726856, 19.400361], [2.957136, 4.036182, 11.930928], [2.957136, 4.036182, 14.918701], [2.957136, 4.036182, 17.906474], [-0.040671, 7.960462, 11.930928], [-0.040671, 7.960462, 14.918701], [-0.040671, 7.960462, 17.906474], [-0.040671, 7.960462, -0.0], [1.29331, 1.702451, 10.437042], [1.29331, 1.702451, 13.424815], [1.29331, 1.702451, 16.412588], [1.29331, 1.702451, 19.400361], [1.490793, 10.069649, 13.424815], [1.490793, 10.069649, 16.412588], [1.490793, 10.069649, 19.400361], [4.317387, 0.966297, 11.930928], [4.317387, 0.966297, 14.918701], [4.317387, 0.966297, 17.906474], [-1.501552, 10.782545, 11.930928], [-1.501552, 10.782545, 14.918701], [-1.501552, 10.782545, 17.906474], [-1.501552, 10.782545, -0.0], [0.045787, 4.989192, 10.437042], [0.045787, 4.989192, 13.424815], [0.045787, 4.989192, 16.412588], [0.045787, 4.989192, 19.400361], [2.934628, 7.237497, 13.424815], [2.934628, 7.237497, 16.412588], [2.934628, 7.237497, 19.400361]]}, "structure_after_relaxing_A": {"symbols": ["O", "O", "O", "O", "O", "O", "O", "O", "O", "O", "O", "O", "O", "O", "O", "O", "O", "O", "O", "O", "O", "O", "O", "O", "O", "O", "O", "O", "O", "O", "O", "O", "O", "O", "O", "O", "O", "O", "O", "O", "O", "O", "Al", "Al", "Al", "Al", "Al", "Al", "Al", "Ga", "Ga", "Ga", "Ga", "Ga", "Ga", "Ga", "Ga", "Ga", "Ga", "Ga", "Ga", "Ga", "Ga", "Ga", "Ga", "Ga", "Ga", "Ga", "Ga", "Ga", "O", "O", "O", "O", "O", "O", "O", "O", "O", "O", "O", "O", "O", "O", "O", "O", "O", "O", "O", "O", "O", "O", "O", "O", "O", "O", "O", "O", "O", "O", "O", "O", "O", "O", "O", "O", "O", "O", "O", "O", "O", "O", "In", "In", "In", "Al", "Al", "Al", "Al", "Al", "Al", "Al", "Al", "Al", "Al", "Al", "Al", "Al", "Al", "Al", "Al", "Al", "Al", "Ga", "Ga", "Ga", "Ga", "Ga", "Ga", "Ga"], "cell": [[5.809, 0.0, 0.0], [-2.925066, 11.899769, 0.0], [0.0, 0.0, 20.894248]], "positions": [[0.183571, 1.851905, -0.075362], [0.166956, 1.951826, 2.958425], [0.155898, 1.981749, 5.964024], [0.200027, 1.860739, 9.011989], [2.785702, 2.125409, 2.969473], [2.794061, 2.137197, 5.964024], [2.765907, 2.086018, 8.98211], [0.058181, 6.018295, 0.025219], [0.035625, 5.963478, 2.98333], [0.035914, 5.950538, 5.964024], [0.060248, 6.004784, 8.918824], [2.83688, 5.951579, 2.976193], [2.84802, 5.949231, 5.964024], [2.839815, 5.956382, 8.963754], [0.061016, 9.831351, -0.041122], [0.091787, 9.767577, 2.982434], [0.089873, 9.762572, 5.964024], [0.096688, 9.791258, 8.937001], [2.722296, 9.932011, 2.967952], [2.728036, 9.91802, 5.964024], [2.723833, 9.93062, 8.967605], [4.28157, 0.038791, 1.478383], [4.297626, 0.031885, 4.473018], [4.303315, 0.042223, 7.463588], [1.595293, 3.912116, 1.48856], [1.61184, 3.928555, 4.473018], [1.604008, 3.918528, 7.450867], [1.519804, 3.809922, 10.311139], [4.139991, 4.04631, 1.526675], [4.146273, 4.044425, 4.473018], [4.147644, 4.039467, 7.421237], [-1.273293, 7.884988, 1.49092], [-1.262339, 7.855344, 4.473018], [-1.269101, 7.865805, 7.449474], [-1.242119, 7.921394, 10.422593], [1.279735, 8.011982, 1.468123], [1.272094, 7.971214, 4.473018], [1.276078, 7.985389, 7.454269], [-1.426297, 11.795811, 1.41589], [-1.413692, 11.867884, 4.473018], [-1.408771, 11.852367, 7.460487], [-1.434453, 11.816499, 10.506507], [2.950676, 4.057721, 0.072166], [2.967206, 4.080037, 2.997103], [2.977465, 4.0897, 5.964024], [2.95768, 4.055789, 8.872241], [-0.097367, 7.832121, 2.984332], [-0.093531, 7.810069, 5.964024], [-0.084138, 7.86196, 8.927566], [1.373572, 1.859323, 1.449272], [1.386395, 1.920402, 4.473018], [1.375429, 1.88803, 7.478292], [1.514511, 10.008147, 1.451012], [1.497539, 9.979367, 4.473018], [1.501054, 9.99819, 7.460896], [1.508055, 10.029359, 10.476829], [4.338468, 1.061343, -0.047957], [4.349816, 1.094506, 2.974713], [4.353545, 1.100213, 5.964024], [4.347927, 1.089199, 8.97696], [-1.467107, 10.804472, 2.964218], [-1.469611, 10.799557, 5.964024], [-1.471351, 10.810139, 8.972401], [-0.026112, 4.898284, 1.489781], [-0.017654, 4.879998, 4.473018], [-0.022795, 4.891424, 7.45646], [2.897418, 7.024029, 1.486233], [2.901588, 7.019771, 4.473018], [2.897993, 7.021905, 7.455925], [2.913877, 7.115357, 10.402917], [0.142603, 1.784229, 11.943531], [0.133352, 1.700759, 14.918701], [0.135008, 1.751585, 17.906426], [2.734954, 1.881502, 11.934103], [2.716427, 1.838043, 14.918701], [2.727325, 1.862689, 17.908125], [2.76074, 2.075755, -0.046642], [0.062969, 5.995467, 11.902111], [0.10988, 6.065597, 14.918701], [0.067771, 6.01147, 17.940388], [2.856646, 6.159641, 11.957362], [2.877985, 6.17653, 14.918701], [2.854531, 6.159936, 17.883024], [2.833332, 5.964648, -0.024379], [0.068493, 9.849634, 11.962808], [0.094466, 9.885419, 14.918701], [0.083407, 9.862616, 17.921706], [2.731172, 9.996746, 12.006201], [2.68972, 10.014821, 14.918701], [2.693026, 10.016958, 17.893173], [2.722108, 10.00487, -0.085603], [4.285448, 0.047139, 10.491098], [4.280817, 0.020382, 13.424321], [4.275379, 0.016334, 16.412588], [4.270277, -0.007782, 19.346297], [1.452533, 3.73918, 13.406808], [1.431247, 3.733743, 16.412588], [1.513618, 3.807355, 19.520243], [4.252547, 4.000508, 10.206476], [4.375783, 3.932827, 13.39919], [4.381359, 3.947038, 16.412588], [4.243623, 4.00762, 19.623091], [-1.202141, 7.967593, 13.425955], [-1.205162, 7.995172, 16.412588], [-1.241624, 7.923992, 19.411129], [1.273821, 8.038361, 10.445403], [1.287933, 8.138974, 13.430141], [1.296515, 8.153105, 16.412588], [1.290521, 8.100529, 19.399874], [-1.448767, 11.756913, 13.4408], [-1.458646, 11.726856, 16.412588], [-1.436876, 11.782645, 19.386192], [2.988029, 4.062475, 11.863268], [2.957136, 4.036182, 14.918701], [2.980631, 4.052633, 17.961508], [-0.067217, 7.900618, 11.917373], [-0.040671, 7.960462, 14.918701], [-0.059874, 7.919814, 17.925092], [-0.084681, 7.885605, 0.010163], [1.353341, 1.807934, 10.480051], [1.305761, 1.739334, 13.441897], [1.29331, 1.702451, 16.412588], [1.349991, 1.784096, 19.368168], [1.485739, 10.056944, 13.442873], [1.490793, 10.069649, 16.412588], [1.48535, 10.030883, 19.37035], [4.339875, 1.012012, 11.962119], [4.317387, 0.966297, 14.918701], [4.329888, 0.98013, 17.890645], [-1.48434, 10.803218, 11.960472], [-1.501552, 10.782545, 14.918701], [-1.499177, 10.788426, 17.911754], [-1.486766, 10.795579, -0.043188], [0.014897, 4.921719, 10.389643], [0.049703, 4.972211, 13.428358], [0.045787, 4.989192, 16.412588], [0.011043, 4.927104, 19.451723], [2.92884, 7.238288, 13.428318], [2.934628, 7.237497, 16.412588], [2.906948, 7.128335, 19.432876]]}}, "run_times": ["r²SCAN relaxation of a strained layer in the DFT code (20 atoms): 37 s on 16 vCPUs (AMD EPYC).", "r²SCAN bands and permittivity of a strained layer in the DFT code (20 atoms): 96 s on 16 vCPUs (AMD EPYC).", "r²SCAN, HSE06, dielectric-dependent hybrid and spin–orbit levels of a strained layer in the DFT code (20 atoms): 104 s on 16 vCPUs (AMD EPYC).", "r²SCAN relaxation of a strained layer in the DFT code (20 atoms): 44 s on 16 vCPUs (AMD EPYC).", "r²SCAN bands and permittivity of a strained layer in the DFT code (20 atoms): 293 s on 16 vCPUs (AMD EPYC).", "r²SCAN, HSE06, dielectric-dependent hybrid and spin–orbit levels of a strained layer in the DFT code (20 atoms): 68 s on 16 vCPUs (AMD EPYC).", "r²SCAN relaxation of the superlattice (140 atoms): 106 s on 16 vCPUs (AMD EPYC)."]}